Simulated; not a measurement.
{"formula": "Tl3La3ZrS8", "space_group": "R-3m", "property": "spin–orbit splittings at the band edges", "method": {"name": "r²SCAN with spin–orbit coupling", "program": "dft", "known_error": "In our tests on 11 semiconductors with no atom heavier than tellurium, r²SCAN's split-off energies were typically 5% under the measured ones (in Carrier and Wei, arXiv:cond-mat/0403409), while its gaps are usually too narrow, and its spin splittings have had only one test against measurement (Sakano et al., arXiv:1205.3005)."}, "notes": ["The bands, and so the gap, were made self-consistent with spin–orbit coupling, with no atom moved.", "The crystal has an inversion, which with time reversal keeps every level twofold, so no band's spins are split.", "Coordinates of k are in the reciprocal axes of the conventional cell.", "The remaining notes are on the crystal's structure and ground state.", "The gap in r²SCAN+rVV10 is typically 20 to 30% too narrow, by our tests."], "values": {"r²SCAN_gap_without_the_coupling_eV": 1.59, "r²SCAN_gap_with_the_coupling_eV": 1.57, "valence_top_at": "zone-boundary point k = (0, 0, 1.5)", "conduction_bottom_at": "zone-boundary point k = (0, 0, 1.5)", "valence_spin_splitting_meV": 0, "valence_spin_splitting_coefficient_α_eV_Å": 0, "conduction_spin_splitting_meV": 0, "conduction_spin_splitting_coefficient_α_eV_Å": 0}, "structure": {"cell": {"a": 8.273, "c": 22.229}, "sites": [["Tl", "9d", 0.5, 0, 0.5], ["La", "9e", 0.5, 0, 0], ["Zr", "3a", 0, 0, 0], ["S", "6c", 0, 0, 0.2633], ["S", "18h", 0.1513, 0.8487, 0.0653]], "relaxed_in": "r²SCAN+rVV10", "starting_structure": "a calculated one from the Alexandria database"}, "ground_state": {"method": "r²SCAN+rVV10", "program": "dft", "energy_above_hull_meV_per_atom": 63, "magnetic_order": "none"}, "notes_on_the_results": {"notes": ["Without the coupling, neither edge is a threefold level that lies clear of the other bands, so no split-off energy is given."]}, "run_times": {"this_property": ["r²SCAN single point, 2 runs (15 atoms): 9 s (25 k-points) and 14 s (108 k-points) on 4 vCPUs (Intel Xeon).", "r²SCAN single point with band energies (15 atoms, 25 k-points, bands at 37 k-points): 10 s on 16 vCPUs (Intel Xeon).", "r²SCAN single point with band energies (15 atoms, 25 k-points, bands at 12 k-points): 13 s on 4 vCPUs (Intel Xeon).", "r²SCAN+SOC single point with band energies (15 atoms, 25 k-points, with a search for the band edges over many further k-points): 16 s on 16 vCPUs (Intel Xeon).", "Together these used 9.3 vCPU-minutes."]}}